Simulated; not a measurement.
{"formula": "Ba2Al7Si", "space_group": "P-4m2", "property": "plasma frequency and Fermi velocity", "method": {"name": "r²SCAN", "program": "The DFT code and BoltzTraP2 26.3.1", "known_error": "In our tests on 28 metals, its plasma frequencies missed the measured ones by 13% in the median and were mostly too high, most of all in the magnets Fe and FeSn, at 1.7 and 2.6 times the measured."}, "notes": ["BoltzTraP2 interpolated the bands from 10440 irreducible k-points. The sums over the Fermi surface are at 300 K, without spin–orbit coupling. The plasma frequency is Drude's, unscreened. All electrons are taken to have one mean free path λ, which isn't calculated. Correlations that make electrons heavier are left out."], "structure": {"cell": {"a": 4.599, "c": 11.025}, "sites": [["Ba", "2g", 0, 0.5, 0.2549], ["Al", "1a", 0, 0, 0], ["Al", "1b", 0.5, 0.5, 0], ["Al", "1c", 0.5, 0.5, 0.5], ["Al", "2g", 0, 0.5, 0.6221], ["Al", "2g", 0, 0.5, 0.868], ["Si", "1d", 0, 0, 0.5]], "relaxed_in": "r²SCAN", "starting_structure": "a calculated one from the Alexandria database"}, "values": {"plasma_frequency_eV": 4.19, "rms_fermi_velocity_1e5_m_per_s": 8.04, "resistivity_times_mean_free_path_1e-16_ohm_m2": 24.6, "lowest_plasma_frequency_eV": 1.36, "highest_plasma_frequency_eV": 5.04, "resistivity_times_mean_free_path_along_best_axis_1e-16_ohm_m2": 17.4, "resistivity_times_mean_free_path_along_worst_axis_1e-16_ohm_m2": 143}, "ground_state": {"method": "r²SCAN", "program": "dft", "energy_above_hull_meV_per_atom": 46, "magnetic_order": "none"}, "notes_on_the_results": {"notes": ["The plasma frequency is 5.04 eV in the ab plane and 1.36 along c, with a root mean square of 4.19. On their own k-mesh, these sums have 0.24 states per eV and atom at the Fermi level.", "The resistivity times λ is 17.4 × 10⁻¹⁶ Ω m² in the ab plane and 143 along c, with a harmonic mean of 24.6."]}, "run_times": {"this_property": ["r²SCAN single point with band energies (10 atoms, 196 k-points, bands at 40 k-points): 13 s on 4 vCPUs (AMD EPYC).", "r²SCAN single point with band energies, 16 runs (10 atoms, 196 k-points): from 9 s (bands at 98 k-points) to 56 s (bands at 2,610 k-points) on 16 vCPUs (AMD EPYC), summing to 7.5 min.", "BoltzTraP2, band interpolation and Boltzmann transport, 5 runs (10 atoms, 5 bands): from 5 s (40 irreducible k-points) to 23 s (1,440 irreducible k-points) on 4 vCPUs, summing to 49 s.", "BoltzTraP2, band interpolation and Boltzmann transport, 2 runs (10 atoms, 5 bands): 1.9 min (3,915 irreducible k-points) and 14 min (10,440 irreducible k-points) on 32 vCPUs (AMD EPYC).", "Together these used 10 vCPU-hours."]}}